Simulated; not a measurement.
{"formula": "V5W5Mo2", "space_group": "C2/m", "property": "electric field gradients and quadrupole couplings", "method": {"name": "r²SCAN", "program": "dft", "known_error": "In our tests on 74 crystals, 83 quadrupole couplings of various elements lay typically 10% from the measured ones, and within 25% four times in five, though small ones can be far off."}, "notes": ["The gradients are for atoms at rest. Vzz is the tensor's principal value of largest size. A coupling is the size of eQVzz/h, for the isotope's tabulated quadrupole moment Q (Stone, IAEA, INDC(NDS)-0833, 2021). A site's number counts its element's sites in the structure's order.", "Spin–orbit coupling is left out, which can move the gradients at and beside W. In our tests it moved some heavy elements' by next to nothing, and Bi's in Bi₂Se₃ by over half.", "We haven't compared a gradient at W1, W2 and W3 with measurement, so the known error doesn't cover it."], "caution": "Some of these results are doubtful; see the notes after them.", "structure": {"cell": {"a": 9.272, "b": 4.355, "c": 9.295, "beta": 109.64}, "sites": [["V", "2a", 0, 0, 0], ["V", "4i", 0.1665, 0, 0.5002], ["V", "4i", 0.2525, 0, 0.2534], ["W", "2d", 0, 0.5, 0.5], ["W", "4i", 0.3328, 0, 0.9981], ["W", "4i", 0.4142, 0, 0.7474], ["Mo", "4i", 0.0817, 0, 0.7482]], "relaxed_in": "r²SCAN", "starting_structure": "a calculated one from the Alexandria database"}, "values": {"sites": {"V1": {"Vzz_1e21_V_per_m2": 1.02, "asymmetry": 0.38, "Vzz_axis": "at 78° to its shortest bond (to W)", "isotope": "51V", "quadrupole_coupling_size_MHz": 1.28, "highest_NQR_line_MHz": 0.27}, "V2": {"Vzz_1e21_V_per_m2": 0.42, "asymmetry": 0.45, "Vzz_axis": "along its bonds to Mo and V", "isotope": "51V", "quadrupole_coupling_size_MHz": 0.528, "highest_NQR_line_MHz": 0.111}, "V3": {"Vzz_1e21_V_per_m2": 0.35, "asymmetry": 0.09, "Vzz_axis": "along its bonds to V and W", "isotope": "51V", "quadrupole_coupling_size_MHz": 0.444, "highest_NQR_line_MHz": 0.095}, "W1": {"Vzz_1e21_V_per_m2": -4.47, "asymmetry": 0.42}, "W2": {"Vzz_1e21_V_per_m2": -1.89, "asymmetry": 0.34}, "W3": {"Vzz_1e21_V_per_m2": -4.26, "asymmetry": 0.5}, "Mo": {"Vzz_1e21_V_per_m2": 0.74, "asymmetry": 0.22, "isotope": "95Mo", "quadrupole_coupling_size_MHz": 0.392, "highest_NQR_line_MHz": 0.116}}}, "ground_state": {"method": "r²SCAN", "program": "dft", "energy_above_hull_meV_per_atom": 10, "magnetic_order": "none"}, "notes_on_the_results": {"notes": ["At V1, a coarser mesh of k-points changes the gradient by 10%.", "At V2, a coarser mesh of k-points changes the gradient by 17%.", "At V3, a coarser mesh of k-points changes the gradient by 13%.", "By Löwdin's projections, V1's d orbitals hold 3.92 electrons, and dxy + dx²−y² − (dxz + dyz)/2 − dz² is +0.03, with z along the axis of Vzz; V2's d orbitals hold 3.93 electrons, and dxy + dx²−y² − (dxz + dyz)/2 − dz² is +0.02, with z along the axis of Vzz; V3's d orbitals hold 3.92 electrons, and dxy + dx²−y² − (dxz + dyz)/2 − dz² is +0.01, with z along the axis of Vzz. These counts move charge from anions to cations, so they compare only between sites with like neighbours, and to about 0.03 electron. A positive imbalance makes Vzz more positive, but uneven p orbitals, which aren't counted, often outweigh it.", "At W1, W2, W3 and Mo, a coarser mesh of k-points may change the gradient by up to a quarter, or by 0.04 × 10²¹ V/m² where it is small."]}, "run_times": {"this_property": ["r²SCAN single point with electric field gradients, 2 runs (12 atoms): 15 s (540 k-points) and 25 s (1,152 k-points) on 16 vCPUs (AMD EPYC).", "r²SCAN single point (12 atoms, 540 k-points): 19 s on 16 vCPUs (AMD EPYC).", "Together these used 16 vCPU-minutes."]}}